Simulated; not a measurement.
{"material": "amorphous Cu₄₄Zr₄₄Al₈Co₂Hf₂", "nominal_atomic_percent": {"Al": 8.0, "Co": 2.0, "Cu": 44.0, "Hf": 2.0, "Zr": 44.0}, "how_its_cells_were_made": "The learned potential PET-OMat-S 1.0 cooled 6 melts of about 100 atoms (starting temperature 2100 to 2200 K) at 23 to 24 K/ps, with its pressure corrected to DFT's, to 45% of their starting temperature, and then to 300 K in a few ps. VASP, in r²SCAN at one k-point, with collinear spin from a ferromagnetic start, then relaxed each glass's atoms and volume at 0 K. So fast a quench leaves more disorder than a real glass has, and the composition may really crystallise or unmix.", "cell": "Number 6 of 6. One cell's values scatter about the glass's.", "atoms_in_the_cell": {"Al": 8, "Co": 2, "Cu": 44, "Hf": 2, "Zr": 44}, "structure": {"method": "A learned potential's quench, relaxed in r²SCAN by VASP.", "cubic_cell_side_angstrom": 11.974, "positions_angstrom": {"Al": [[1.21, 5.83, 8.15], [8.57, 8.41, 1.87], [2.77, 7.6, 9.91], [10.89, 5.5, 1.78], [9.1, 0.85, 8.97], [7.06, 8.8, 7.37], [4.07, 2.13, 10.17], [2.81, 11.27, 1.33]], "Co": [[4.72, 6.74, 11.76], [0.31, 6.73, 5.89]], "Cu": [[2.41, 7.18, 0.27], [0.49, 0.36, 0.01], [0.67, 9.69, 2.64], [5.31, 2.13, 8.04], [3.6, 3.41, 4.12], [6.51, 9.61, 9.57], [9.3, 6.82, 0.16], [11.11, 1.89, 10.24], [8.89, 10.08, 8.7], [4.79, 3.89, 6.4], [0.07, 4.15, 9.62], [6.9, 10.14, 1.58], [3.75, 5.93, 7.91], [10.08, 8.98, 11.14], [1.11, 5.18, 0.67], [7.22, 8.31, 11.66], [10.53, 11.37, 7.4], [9.64, 3.28, 8.87], [9.06, 7.44, 6.63], [11.11, 8.0, 1.31], [1.52, 2.17, 10.12], [8.7, 10.29, 3.67], [7.54, 3.21, 4.43], [5.24, 4.3, 9.13], [4.99, 3.62, 11.85], [10.95, 5.19, 4.39], [9.0, 9.84, 6.14], [5.27, 11.87, 10.0], [3.84, 7.43, 3.73], [0.49, 3.95, 6.03], [1.33, 9.43, 9.23], [3.04, 8.89, 2.0], [3.59, 0.57, 7.94], [8.53, 5.43, 5.23], [9.96, 0.47, 3.2], [2.26, 11.16, 4.04], [6.62, 10.63, 5.37], [7.56, 3.05, 0.88], [4.0, 11.08, 5.91], [7.74, 4.87, 9.25], [9.89, 3.31, 5.67], [3.79, 0.96, 3.12], [2.25, 7.93, 7.46], [11.46, 1.66, 4.9]], "Hf": [[0.0, 2.92, 0.51], [5.73, 7.59, 1.92]], "Zr": [[1.08, 9.42, 11.87], [2.56, 5.67, 5.47], [2.23, 1.54, 5.38], [4.67, 8.31, 5.95], [5.59, 7.11, 9.54], [1.25, 6.94, 2.81], [8.11, 5.6, 2.6], [4.04, 9.84, 8.46], [6.7, 11.76, 7.81], [8.8, 7.36, 9.42], [2.53, 11.74, 10.41], [1.41, 11.19, 7.17], [6.58, 5.95, 7.07], [11.63, 1.86, 7.61], [11.26, 10.8, 4.85], [4.54, 9.46, 11.63], [2.61, 3.27, 7.85], [7.0, 2.38, 10.26], [11.35, 8.56, 7.59], [5.63, 5.44, 4.39], [5.58, 3.11, 2.48], [1.02, 3.75, 3.29], [2.81, 2.26, 0.93], [7.38, 0.57, 2.79], [9.65, 4.29, 11.3], [9.79, 3.0, 2.85], [7.65, 2.98, 7.12], [11.84, 6.77, 10.66], [11.15, 11.1, 10.02], [5.46, 1.43, 5.37], [8.76, 0.62, 5.62], [5.43, 0.68, 0.58], [4.88, 10.42, 3.32], [2.81, 4.82, 10.56], [7.36, 8.06, 4.5], [6.85, 5.48, 11.78], [7.9, 11.0, 11.18], [1.65, 8.83, 5.11], [10.36, 10.64, 1.35], [3.63, 5.27, 1.79], [9.37, 1.27, 0.22], [0.58, 0.76, 2.62], [10.54, 7.78, 4.12], [10.46, 5.34, 7.39]]}}, "density": {"method": "The volume that VASP's r²SCAN gave after the learned potential's quench.", "known_error": "Against 31 measured amorphous metals it was 3% high on average, and its root-mean-square error in a change was 9%.", "g_per_cm3": 7.26}}